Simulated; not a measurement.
{"material": "ZrO2 with Ce on 12.5% of the cation sites, as a (001) film at +2% biaxial strain", "series": ["ZrO2 with n Ce on cation sites, in a cell of 32 formula units, as a (001) film at +2% strain: the number n changes", "Fluorite oxides with 4 Ce on cation sites, in a cell of 32 formula units, as a (001) film at +2% strain: the host changes", "ZrO2 with 4 X on cation sites, in a cell of 32 formula units, as a (001) film at +2% strain: the element X changes", "ZrO2 with 4 Ce on cation sites, in a cell of 32 formula units, as a (001) film: the strain changes"], "method": "Plane-wave PAW DFT in our DFT code, with static nuclei, in a neutral periodic cell of 32 formula units, Zr28Ce4O64. Structures were searched with the learned potential PET-MAD, which also proposed the steps, and relaxed on r²SCAN+rVV10's forces at the k-point (¼, ¼, ¼). Values in r²SCAN, PBEsol and LDA are each relaxed again in that functional, on its own lattice, and HSE06's are single points on the r²SCAN+rVV10 structures. Energies, gaps and charges are taken on four k-points that include Γ, after a search for lower electronic states, which also tries spin in the main method, and in the others if the gap is narrow. A gap is between the last filled and the first empty level there, a defect's included. The smooth cutoff is centred at 570 eV, or 510 eV in HSE06. The film is a bulk cell with no surfaces, whose plane is held at this strain from the same composition's stress-free polar phase (positive is tensile). It can stretch and shear out of that plane. The polar phase's long axis is a, its polar and spacer layers alternate along b, and its polar axis is c. Space groups are those of the pure oxides. Each phase was tested for a plateau by relaxing its atoms further, towards 0.001 eV/Å, and then its cell if they moved, and any fall of over 0.5 meV per formula unit was kept. The cations are in one fixed quasi-random arrangement. Coordinations are Hoppe's effective ones, with their weighted bond lengths. The search for the tetragonal phase leans against forms in which Hf and Zr lose their eighth bond, and of two searches for a sevenfold phase, one that keeps it whole is preferred to one that half collapses. Each rival phase is clamped to the same plane, in the lowest of the orientations that fit it best. The polar phase has the film's named orientation, and is listed again in its own lowest one, which is the fair match for its rivals. Lattices are in the first one's axes. The orientations that are tried follow the pure phase's shape and symmetry, so with dopants or vacancies an untried one can lie lower. The other methods keep the main one's orientations, which needn't be their lowest, as the functionals differ in how far they favour a denser one. A phase that wasn't found may last in an orientation that fits less well. Two cells' levels are lined up by the mean electrostatic potential at their O atoms. There is no vibrational, surface or interface energy.", "known_errors": ["The checks against measurements give mean differences, for r²SCAN+rVV10 unless another method is named. Our marks were set beforehand. A value's is in brackets, and changes between compositions or stresses have to be within 50% of their size, with 80% going the right way.", "The polar phase's lattice constants, against measured ones of HfO2 with Ce, Y or Zr and of ZrO2: 0.6% off on 16 values (mark 1%). This met our marks.", "The HSE06 gap, against a film of Hf0.5Zr0.5O2: 6% too high on 1 value (mark 10%). This met our marks.", "The tetragonal phase's energy over the monoclinic's at 0 K, against the heats of that change in hot HfO2 and ZrO2: 28% too high on 2 values (mark 30%); the change is 98% off. This missed our marks.", "Whether the dopants with which one lab found a high remanent polarisation (Y, La, Sr, Ba, Nd, Sm and Er) favour polar over monoclinic HfO2, at 6.25%, more than those with a low one (Al, Ga, In, Mg, Co and Ni): 42 of 42 pairs go the right way. This met our marks. The order within either group wasn't tested.", "Which way HfO2's phases move with more Y, Sr, Ba, Mg or Ce, against experiment: 5 of 6 go the right way. This met our marks. The wrong one is Mg's.", "Other dopants weren't checked, nor the effects of vacancies or strain.", "VASP's r²SCAN+rVV10 differs by 6% on 23 energies (of 36 meV per formula unit on average).", "In undoped crystals, on 33 energies (of 47 meV per formula unit on average), the differences from the RPA are 6% for r²SCAN+rVV10, 33% for r²SCAN, 13% for PBEsol, 35% for LDA and 50% for HSE06.", "A doped cell's stress-free phases are searched twice, the second time harder. So a lower form may remain.", "Another quasi-random arrangement of the dopants changed 84 energies between phases by 24% on average, and 28 meV per formula unit at most."], "doubts": ["Some of these results are doubtful; see the notes after them."], "energy_over_the_polar_phase_meV_per_formula_unit": {"monoclinic (P2₁/c)": {"r²SCAN+rVV10": -40.9, "r²SCAN": -57.1, "PBEsol": -59.5, "LDA": -45.8, "HSE06": -77.7, "methods_agree_on_the_sign": "yes"}, "antipolar orthorhombic (Pbca)": {"r²SCAN+rVV10": -9.4, "r²SCAN": -2.4, "PBEsol": -7.3, "LDA": -11.1, "HSE06": 1.4, "methods_agree_on_the_sign": "too close to tell"}, "tetragonal (P4₂/nmc)": {"r²SCAN+rVV10": -2.7, "r²SCAN": -16.5, "PBEsol": -21.0, "LDA": -6.8, "HSE06": -32.8, "methods_agree_on_the_sign": "yes"}, "best-oriented polar": {"r²SCAN+rVV10": -11.9, "r²SCAN": -12.0, "PBEsol": -11.1, "LDA": -10.8, "HSE06": -13.1, "methods_agree_on_the_sign": "yes"}}, "lowest_of_these": {"r²SCAN+rVV10": "monoclinic", "r²SCAN": "monoclinic", "PBEsol": "monoclinic", "LDA": "monoclinic", "HSE06": "monoclinic"}, "changes": {"from": "ZrO2 with Ce on 12.5% of the cation sites, as a (001) film at 0% biaxial strain", "the monoclinic (P2₁/c) phase's energy over that of the polar phase in the film's named orientation, in meV per formula unit": {"r²SCAN+rVV10": -37.9, "r²SCAN": -40.5, "PBEsol": -38.8, "LDA": -39.4, "HSE06": -49.5, "methods_agree_on_the_sign": "yes"}, "the antipolar orthorhombic (Pbca) phase's energy over that of the polar phase in the film's named orientation, in meV per formula unit": {"r²SCAN+rVV10": -5.7, "r²SCAN": -3.0, "PBEsol": -6.1, "LDA": -8.1, "HSE06": -1.6, "methods_agree_on_the_sign": "too close to tell"}, "the tetragonal (P4₂/nmc) phase's energy over that of the polar phase in the film's named orientation, in meV per formula unit": {"r²SCAN+rVV10": -16.1, "r²SCAN": -34.1, "PBEsol": -32.9, "LDA": -4.4, "HSE06": -53.1, "methods_agree_on_the_sign": "yes"}, "the best-oriented polar phase's energy over that of the polar phase in the film's named orientation, in meV per formula unit": {"r²SCAN+rVV10": -11.9, "r²SCAN": -12.0, "PBEsol": -11.1, "LDA": -10.8, "HSE06": -13.1, "methods_agree_on_the_sign": "yes"}, "the polar phase's gap, in eV": {"r²SCAN+rVV10": -0.09, "r²SCAN": -0.08, "PBEsol": -0.09, "LDA": -0.09, "HSE06": -0.13, "methods_agree_on_the_sign": "yes"}, "the polar phase's last filled and first empty levels, in eV": {"HSE06": [-0.04, -0.17]}}, "phases": {"polar orthorhombic (Pca2₁)": {"search": "PET-MAD relaxed 17 starts, of which 17 kept this phase, and r²SCAN+rVV10 refined 1.", "r²SCAN+rVV10": {"a_b_c_A": [5.413, 5.215, 5.078], "angles_deg": [89.7, 89.9, 90.0], "volume_per_cation_site_A3": 35.83, "by_element": {"Ce": {"coordination": 6.7, "bond_A": 2.286, "bader_charge_e": 2.42}, "Zr": {"coordination": 6.5, "bond_A": 2.159, "bader_charge_e": 2.69}, "O": {"coordination": 3.3, "bond_A": 2.171, "bader_charge_e": -1.33}}, "mean_anion_shifts_from_fluorite_A": {"tetragonal_along_a": 0.372, "polar_along_c": 0.241, "antipolar_along_c": 0.248}, "mean_stress_in_the_plane_GPa": 7.4, "rms_shift_from_the_pure_phase_A": 0.11}, "r²SCAN": {"a_b_c_A": [5.429, 5.226, 5.097], "angles_deg": [89.7, 89.9, 90.0]}, "PBEsol": {"a_b_c_A": [5.395, 5.204, 5.064], "angles_deg": [89.7, 89.9, 90.0]}, "LDA": {"a_b_c_A": [5.348, 5.169, 5.02], "angles_deg": [89.7, 90.0, 90.0]}, "gap_eV": {"r²SCAN+rVV10": 2.21, "r²SCAN": 2.19, "PBEsol": 1.94, "LDA": 1.99, "HSE06": 3.74}}, "monoclinic (P2₁/c)": {"search": "PET-MAD relaxed 18 starts, of which 18 kept this phase, and r²SCAN+rVV10 refined 2.", "r²SCAN+rVV10": {"a_b_c_A": [5.413, 5.215, 5.203], "angles_deg": [90.0, 99.0, 90.0], "volume_per_cation_site_A3": 36.26, "by_element": {"Ce": {"coordination": 6.6, "bond_A": 2.258, "bader_charge_e": 2.41}, "Zr": {"coordination": 6.6, "bond_A": 2.145, "bader_charge_e": 2.68}, "O": {"coordination": 3.4, "bond_A": 2.159, "bader_charge_e": -1.32}}, "mean_stress_in_the_plane_GPa": 0.5}, "r²SCAN": {"a_b_c_A": [5.429, 5.226, 5.218], "angles_deg": [90.0, 99.2, 90.0]}, "PBEsol": {"a_b_c_A": [5.395, 5.204, 5.199], "angles_deg": [90.0, 99.5, 90.0]}, "LDA": {"a_b_c_A": [5.348, 5.169, 5.162], "angles_deg": [90.0, 99.5, 90.0]}, "gap_eV": {"r²SCAN+rVV10": 2.4, "r²SCAN": 2.38, "PBEsol": 2.14, "LDA": 2.18, "HSE06": 3.96}, "last_filled_and_first_empty_levels'_shifts_from_the_polar_phase_eV": {"HSE06": [-0.01, 0.2]}}, "antipolar orthorhombic (Pbca)": {"search": "PET-MAD relaxed 18 starts, of which 18 kept this phase, and r²SCAN+rVV10 refined 1.", "r²SCAN+rVV10": {"a_b_c_A": [5.413, 5.215, 5.005], "angles_deg": [89.7, 89.9, 90.0], "volume_per_cation_site_A3": 35.31, "by_element": {"Ce": {"coordination": 6.8, "bond_A": 2.284, "bader_charge_e": 2.41}, "Zr": {"coordination": 6.8, "bond_A": 2.167, "bader_charge_e": 2.69}, "O": {"coordination": 3.4, "bond_A": 2.176, "bader_charge_e": -1.33}}, "mean_stress_in_the_plane_GPa": 6.9}, "r²SCAN": {"a_b_c_A": [5.429, 5.226, 5.019], "angles_deg": [89.7, 89.9, 90.0]}, "PBEsol": {"a_b_c_A": [5.395, 5.204, 4.995], "angles_deg": [89.7, 89.9, 90.0]}, "LDA": {"a_b_c_A": [5.348, 5.169, 4.961], "angles_deg": [89.7, 89.9, 90.0]}, "gap_eV": {"r²SCAN+rVV10": 2.33, "r²SCAN": 2.28, "PBEsol": 2.04, "LDA": 2.1, "HSE06": 3.86}, "last_filled_and_first_empty_levels'_shifts_from_the_polar_phase_eV": {"HSE06": [-0.1, 0.02]}}, "tetragonal (P4₂/nmc)": {"search": "PET-MAD relaxed 17 starts, of which 17 kept this phase, and r²SCAN+rVV10 refined 1.", "r²SCAN+rVV10": {"a_b_c_A": [5.413, 5.215, 5.17], "angles_deg": [89.9, 82.2, 90.0], "volume_per_cation_site_A3": 36.14, "by_element": {"Ce": {"coordination": 6.6, "bond_A": 2.266, "bader_charge_e": 2.41}, "Zr": {"coordination": 6.4, "bond_A": 2.14, "bader_charge_e": 2.68}, "O": {"coordination": 3.3, "bond_A": 2.154, "bader_charge_e": -1.32}}, "mean_stress_in_the_plane_GPa": 1.4, "rms_shift_from_the_pure_phase_A": 0.37, "share_of_Hf_and_Zr_with_eight_bonds_of_those_that_vacancies_allow": 0.0}, "r²SCAN": {"a_b_c_A": [5.429, 5.226, 5.19], "angles_deg": [89.9, 81.9, 90.0]}, "PBEsol": {"a_b_c_A": [5.395, 5.204, 5.171], "angles_deg": [89.9, 81.4, 90.0]}, "LDA": {"a_b_c_A": [5.348, 5.169, 5.123], "angles_deg": [89.9, 81.8, 90.0]}, "gap_eV": {"r²SCAN+rVV10": 2.45, "r²SCAN": 2.44, "PBEsol": 2.2, "LDA": 2.22, "HSE06": 4.01}, "last_filled_and_first_empty_levels'_shifts_from_the_polar_phase_eV": {"HSE06": [-0.07, 0.2]}}, "best-oriented polar": {"search": "PET-MAD relaxed 18 starts, of which 18 kept this phase, and r²SCAN+rVV10 refined 2.", "r²SCAN+rVV10": {"a_b_c_A": [5.413, 5.215, 5.051], "angles_deg": [89.6, 90.0, 90.0], "volume_per_cation_site_A3": 35.64, "by_element": {"Ce": {"coordination": 6.7, "bond_A": 2.285, "bader_charge_e": 2.42}, "Zr": {"coordination": 6.5, "bond_A": 2.155, "bader_charge_e": 2.69}, "O": {"coordination": 3.3, "bond_A": 2.167, "bader_charge_e": -1.33}}, "mean_stress_in_the_plane_GPa": 5.7}, "r²SCAN": {"a_b_c_A": [5.429, 5.226, 5.066], "angles_deg": [89.6, 90.0, 90.0]}, "PBEsol": {"a_b_c_A": [5.395, 5.204, 5.038], "angles_deg": [89.6, 90.0, 90.0]}, "LDA": {"a_b_c_A": [5.348, 5.169, 4.998], "angles_deg": [89.6, 90.0, 90.0]}, "gap_eV": {"r²SCAN+rVV10": 2.24, "r²SCAN": 2.21, "PBEsol": 1.97, "LDA": 2.01, "HSE06": 3.8}, "last_filled_and_first_empty_levels'_shifts_from_the_polar_phase_eV": {"HSE06": [-0.01, 0.05]}}, "non-polar orthorhombic (Pbcn)": {"not_found": "It wasn't found without stress, so it wasn't tried as a film."}}, "r²SCAN+rVV10_structure_of_the_polar_phase": {"cell_A": [[10.825, 0.0, 0.0], [0.0, 10.429, 0.0], [0.011, 0.056, 10.156]], "fractional_positions": {"Ce": "0.0087 0.0005 0.0043; 0.2404 0.5009 0.2528; 0.5096 0.5028 0.5043; 0.4916 0.7524 0.7570", "Zr": "0.0131 0.0070 0.4991; 0.9838 0.2454 0.2529; 0.9848 0.2453 0.7502; 0.0140 0.5079 0.9964; 0.0129 0.5075 0.5031; 0.9846 0.7384 0.2504; 0.9853 0.7415 0.7452; 0.2363 0.0062 0.2516; 0.2319 0.0102 0.7485; 0.2628 0.2400 0.9931; 0.2644 0.2392 0.5002; 0.2343 0.5103 0.7496; 0.2646 0.7426 0.0047; 0.2632 0.7491 0.5025; 0.5175 0.0089 0.0007; 0.5150 0.0124 0.4947; 0.4837 0.2383 0.2423; 0.4855 0.2401 0.7511; 0.5149 0.5024 0.0019; 0.4880 0.7470 0.2514; 0.7360 0.0080 0.2497; 0.7362 0.0104 0.7455; 0.7650 0.2459 0.0018; 0.7672 0.2434 0.4990; 0.7360 0.5089 0.2492; 0.7389 0.5043 0.7519; 0.7645 0.7380 0.9976; 0.7655 0.7447 0.4972", "O": "0.1428 0.1395 0.1262; 0.1089 0.1405 0.3746; 0.1387 0.1408 0.6233; 0.1144 0.1461 0.8707; 0.0649 0.4019 0.1695; 0.1733 0.4018 0.4354; 0.0685 0.4089 0.6792; 0.1820 0.4066 0.9253; 0.1324 0.6454 0.1213; 0.1068 0.6414 0.3782; 0.1371 0.6433 0.6244; 0.1088 0.6376 0.8713; 0.0743 0.9019 0.1874; 0.1814 0.9110 0.4303; 0.0657 0.9080 0.6753; 0.1824 0.9003 0.9192; 0.3902 0.1041 0.1213; 0.3605 0.1098 0.3719; 0.3904 0.1158 0.6201; 0.3602 0.1095 0.8701; 0.3232 0.3344 0.1618; 0.4164 0.3444 0.4047; 0.3245 0.3507 0.6666; 0.4317 0.3421 0.9218; 0.3975 0.6162 0.1240; 0.3616 0.6260 0.3764; 0.3766 0.6143 0.6291; 0.3575 0.6083 0.8812; 0.3176 0.8429 0.1800; 0.4334 0.8504 0.4255; 0.3168 0.8549 0.6701; 0.4255 0.8493 0.9376; 0.6388 0.1395 0.1220; 0.6096 0.1418 0.3707; 0.6419 0.1467 0.6224; 0.6093 0.1372 0.8727; 0.5674 0.4055 0.1749; 0.6827 0.4020 0.4202; 0.5753 0.4021 0.6862; 0.6821 0.4037 0.9281; 0.6422 0.6395 0.1261; 0.6169 0.6488 0.3732; 0.6479 0.6375 0.6264; 0.6167 0.6312 0.8810; 0.5730 0.9069 0.1732; 0.6828 0.9087 0.4215; 0.5723 0.9211 0.6675; 0.6753 0.8968 0.9136; 0.8835 0.1185 0.1311; 0.8599 0.1102 0.3769; 0.8910 0.1120 0.6252; 0.8542 0.1159 0.8726; 0.8179 0.3480 0.1744; 0.9307 0.3459 0.4237; 0.8227 0.3470 0.6707; 0.9310 0.3444 0.9233; 0.8882 0.6101 0.1237; 0.8607 0.6104 0.3738; 0.8904 0.6120 0.6236; 0.8618 0.6044 0.8744; 0.8250 0.8523 0.1639; 0.9304 0.8448 0.4224; 0.8178 0.8470 0.6699; 0.9252 0.8328 0.9165"}}, "notes_on_the_results": {"doubts": ["The cell that is listed as tetragonal is so only on average. It has distorted with the cell's own period, and only 0% of the Hf and Zr that could have eight bonds keep them. An undistorted tetragonal phase would lie higher."]}, "run_times": ["one phase's search with PET-MAD, and its r²SCAN+rVV10 relaxations in our DFT code, 5 runs (96 atoms): 202 to 486 s each on 4 vCPUs (AMD EPYC).", "one phase's search with PET-MAD, and its r²SCAN+rVV10 relaxations in our DFT code, 5 runs (96 atoms): 150 to 387 s each on 8 vCPUs (AMD EPYC).", "tighter r²SCAN+rVV10 relaxations of the phases in our DFT code, 6 runs (96 atoms): 50 to 88 s each on 8 vCPUs (AMD EPYC, AMD EPYC 9755).", "one phase's r²SCAN+rVV10 relaxations in our DFT code as a clamped film, with starts and steps from PET-MAD, 5 runs (96 atoms): 118 to 432 s each on 8 vCPUs (AMD EPYC, AMD EPYC 9755, Intel Xeon).", "r²SCAN+rVV10 single points in our DFT code, with a search for lower electronic states and Bader charges (96 atoms): 2,249 s on 8 vCPUs (AMD EPYC 9755).", "the phases, bands and saddle relaxed again in r²SCAN, in our DFT code, with steps from PET-MAD (96 atoms): 3,074 s on 8 vCPUs (AMD EPYC 9755).", "tighter r²SCAN relaxations of the phases in our DFT code (96 atoms): 324 s on 8 vCPUs (AMD EPYC 9755).", "r²SCAN single points in our DFT code, with a search for lower electronic states (96 atoms): 1,147 s on 8 vCPUs (AMD EPYC 9755).", "the phases, bands and saddle relaxed again in PBEsol, in our DFT code, with steps from PET-MAD (96 atoms): 2,491 s on 8 vCPUs (AMD EPYC 9755).", "tighter PBEsol relaxations of the phases in our DFT code (96 atoms): 222 s on 8 vCPUs (AMD EPYC 9755).", "PBEsol single points in our DFT code, with a search for lower electronic states (96 atoms): 502 s on 8 vCPUs (AMD EPYC 9755).", "the phases, bands and saddle relaxed again in LDA, in our DFT code, with steps from PET-MAD (96 atoms): 2,202 s on 8 vCPUs (AMD EPYC 9755).", "tighter LDA relaxations of the phases in our DFT code (96 atoms): 143 s on 8 vCPUs (AMD EPYC 9755).", "LDA single points in our DFT code, with a search for lower electronic states (96 atoms): 568 s on 8 vCPUs (AMD EPYC 9755).", "HSE06 single points in our DFT code, with a search for lower electronic states, 2 runs (96 atoms): 93 to 100 s each on one H100."]}